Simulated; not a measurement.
{"formula": "Ti5Sb3", "space_group": "Pnma", "property": "orbital make-up of the electronic states", "method": {"name": "r²SCAN, with Löwdin's projections of the states", "program": "our DFT code", "known_error": "In our tests on 61 crystals, our DFT code and VASP agreed within 0.05 eV on a centre and 1 point on a share nine times in ten, but another choice of orbitals often changes a share by 10 to 60% of itself, and typically moves a centre by 0.1 eV, or by 0.3 for an early metal's d and 0.7 for a metal's p."}, "notes": ["Our DFT code projects the states on free atoms' orbitals, made orthogonal by Löwdin's method, and our own script averages over energy, so counts and shares are approximate.", "A shell's centre is the mean energy of the middle 80% of its filled states, over all its element's atoms, and its marks are the means around their 10% and 90% points. Its count includes its share of the bonds, so a formally empty shell has one too.", "Energies are from the Fermi level, and states are counted down to −17 eV. A shell may have gaps between its marks, so its centre is a mean and needn't be a level. Weight in a distant band can pull a mark far out, and the centre too.", "Densities of states are of both spins, and are converged to about 5%, except beside narrow peaks and in dips. Those at the Fermi level are averaged over about 0.1 eV, so beside a steep edge they take in its tail.", "The rest of the states lies in shells that aren't named, such as most elements' outer s, or in no orbital, as between the atoms. Most metals' empty p shells aren't projected on, so their neighbours' counts and shares take in part of that weight.", "These states are calculated without spin–orbit coupling, which would split Sb 5p."], "caution": "The crystal's structure or ground state is in some doubt; see the notes after the results.", "values": {"filled_shells": {"Ti 3d": {"electrons_per_atom": 3.0, "centre_eV": -1.7, "lower_mark_eV": -4.7, "upper_mark_eV": -0.3}, "Sb 5s": {"electrons_per_atom": 1.5, "centre_eV": -10.5, "lower_mark_eV": -11.4, "upper_mark_eV": -8.3}, "Sb 5p": {"electrons_per_atom": 3.8, "centre_eV": -3.87, "lower_mark_eV": -5.6, "upper_mark_eV": -2.2}}, "states_at_the_fermi_level_per_eV_per_atom": 0.7, "mean_states_per_eV_per_atom_in_ranges_from_the_fermi_level": {"−1.5 to 0 eV": 0.83, "−0.3 to 0 eV": 0.64, "0 to 0.3 eV": 0.92, "0 to 1.5 eV": 1.24}, "shares_at_the_fermi_level_percent": {"Ti 3d": 89, "Sb 5p": 5, "the rest": 5}, "states_at_the_fermi_level_per_eV_per_atom_of_its_element": {"Ti 3d": 1.0, "Sb 5s": 0.008, "Sb 5p": 0.1}}, "structure": {"cell": {"a": 10.233, "b": 8.322, "c": 7.193}, "sites": [["Ti", "4c", 0.0046, 0.25, 0.0224], ["Ti", "4c", 0.2368, 0.25, 0.32], ["Ti", "4c", 0.2801, 0.25, 0.8291], ["Ti", "8d", 0.0589, 0.0632, 0.7059], ["Sb", "4c", 0.4748, 0.25, 0.0893], ["Sb", "8d", 0.177, 0.5089, 0.0671]], "relaxed_in": "r²SCAN", "starting_structure": "a measured one from the Crystallography Open Database"}, "ground_state": {"method": "r²SCAN", "program": "our DFT code", "energy_above_hull_meV_per_atom": 0, "magnetic_order": "antiferromagnetic", "kind_of_order_is_decided_in_this_method": false}, "notes_on_the_results": {"notes": ["Within 1.5 eV of the Fermi level the density of states, per eV and atom and averaged over about 0.1 eV, is highest (1.77) at +1.35 eV. Within 1.5 eV of the Fermi level it is lowest (0.63) at −0.15 eV.", "The remaining notes are on the crystal's structure and ground state.", "Learned potentials relaxed some other structures of this formula and put them higher, and DFT didn't calculate them, so one may still be lower.", "The magnetic order is undecided, since the lowest states are too close to rank with confidence. DFT often gives a metal weak moments that the real one lacks, so this one's may not be real.", "In its magnetic order, a distortion strains the crystal by up to 0.3% and shifts atoms by up to 0.04 Å, which is averaged out in the structure that is given."]}, "run_times": {"this_property": ["Our DFT code, r²SCAN single point with density of states (64 atoms, 4×4×4 k-mesh, 252-point k-mesh for the density of states, spin-polarised): 26 min on 32 vCPUs (AMD EPYC)."]}}